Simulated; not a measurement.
{"conductor": "Os (hcp)", "boundary": "(21-34) twin boundary", "disorientation_deg": 82, "series": ["The resistance of grain boundaries in Os (hcp): twins by 180° about the boundary's normal", "The resistance of the (21-34) twin boundary in hcp conductors"], "method": "Landauer transmission at zero bias between two semi-infinite perfect crystals, from plane-wave PAW DFT in our DFT code, in r²SCAN, PBEsol, LAK (the meta-GGA of Lebeda, Aschebrock and Kümmel) and PBEsol+SOC (with spin–orbit coupling), all on one structure. The junction's potential comes from a slab of 142 atoms, with about 15 Å or more of each crystal, k-points that span 38 Å or more, a Gaussian smearing of 0.1 eV and no search for lower electronic states. Each crystal's potential comes from a bulk run of its own. The plane waves fade out smoothly around 540 eV in r²SCAN, 330 eV in PBEsol, 570 eV in LAK and 330 eV in PBEsol+SOC. The conductance per area, G, is averaged over the electrons' energies at 300 K, with the atoms at rest, and is summed over 426 inequivalent k-points in r²SCAN, which the program refined. With G₁ and G₂ the perfect crystals' ballistic conductances, the specific resistance is 1/G − (1/G₁ + 1/G₂)/2, a formula that takes the arriving electrons' directions to be randomised. 1 fΩ m² is 10⁻¹⁵ Ω m². In r²SCAN, PBEsol, LAK and PBEsol+SOC we left out the program's second self-consistent run, at 300 K and on refined k-points.", "structure_found_by": "The clean boundary is flat, ordered and at 0 K. 735 trials on interatomic potentials, ranked by the learned potential PET-MAD, proposed its forms. r²SCAN relaxed the best in a periodic bicrystal, whose boundaries are about 13 Å apart, and this is the lowest that ended soundly, or the simplest that ties with it. It was then set between two perfect crystals at r²SCAN's lattice, which were held at the offset of that bicrystal's grains, and r²SCAN relaxed the 19 Å between them again, in a slab with about 7 Å or more of each.", "tests": "On 15 ordered grain boundaries in 11 conductors, 25 Å of each crystal in the slab changed the resistance by at most 0.5%. Relaxing a region about 10 Å thicker around each of those boundaries changed its resistance by at most 2%. As a second code, SIESTA with TBtrans repeated 200 of our smaller ordered boundaries in PBEsol, on the same structures and by the same formula. Of those, 95 had a guest, and 183 were drawn at random. It gave no result on 2 more. Our DFT code's whole resistance differed from SIESTA's by a median 1.3%, and by at most 20%.", "lab_check": "This method missed its lab check. As a share of what measured polycrystals show for each boundary crossed, which is itself uncertain by up to twofold, the median resistance of clean coincidence boundaries was about 90% in Al, 20% in Cu and 20% in Ni. Against less certain measurements it was about 50% in Au and 80% in Mo. Aluminium's coherent twin resisted 9 times as much as in its one measurement, in each of two programs. Earlier studies by this method missed too, as real boundaries in bulk metals resisted more than the calculated ones.", "doubts": ["Some of these results are doubtful; see the notes after them."], "results": {"r²SCAN": {"specific_resistance_fOhm_m2": 0.896, "conductance_per_fOhm_m2": 0.6255, "perfect_crystal's_ballistic_conductance_per_fOhm_m2": 1.42, "percent_of_channels_reflected": 56.1, "program's_estimate_of_the_k_sum's_error_in_the_conductance_percent": 0.6}, "PBEsol": {"specific_resistance_fOhm_m2": 0.885, "conductance_per_fOhm_m2": 0.6318, "perfect_crystal's_ballistic_conductance_per_fOhm_m2": 1.43, "percent_of_channels_reflected": 55.9, "program's_estimate_of_the_k_sum's_error_in_the_conductance_percent": 0.7}, "LAK": {"specific_resistance_fOhm_m2": 0.945, "conductance_per_fOhm_m2": 0.6002, "perfect_crystal's_ballistic_conductance_per_fOhm_m2": 1.39, "percent_of_channels_reflected": 56.7, "program's_estimate_of_the_k_sum's_error_in_the_conductance_percent": 0.7}, "PBEsol+SOC": {"specific_resistance_fOhm_m2": 0.915, "conductance_per_fOhm_m2": 0.6067, "perfect_crystal's_ballistic_conductance_per_fOhm_m2": 1.36, "percent_of_channels_reflected": 55.5, "program's_estimate_of_the_k_sum's_error_in_the_conductance_percent": 0.8}}, "range_across_methods_as_percent_of_their_mean": 6.7, "resistivity_that_one_such_boundary_across_a_line_every_10_nm_would_add_uOhm_cm": {"r²SCAN": 8.96, "PBEsol": 8.85, "LAK": 9.45, "PBEsol+SOC": 9.15}, "copper_calculated_likewise": {"boundary": "Σ5 (210)[001] symmetric tilt boundary", "specific_resistance_fOhm_m2": {"r²SCAN": 0.142, "PBEsol": 0.14, "LAK": 0.146}, "this_boundary's_over_that": {"r²SCAN": 6.3, "PBEsol": 6.3, "LAK": 6.5}}, "the_boundary": {"about": "In r²SCAN, for the clean boundary in the periodic bicrystal. A bond joins atoms within 3.28 Å. An atom is disturbed if its neighbours lie, as a root mean square, over a tenth of the shortest bond from their places in either grain.", "lattice_constants_A": [2.738, 2.738, 4.318], "energy_J_m2": 2.567, "excess_volume_A3_per_A2": 0.33, "repeat's_area_A2": 40.7, "the_boundary's_plane_is": "a mirror", "disturbed_atoms_per_nm2": 24.6, "net_bonds_missing_per_nm2": 7.4, "shortest_distances_A": {"bicrystal": {"Os–Os": 2.46}, "bulk": {"Os–Os": 2.68}}}, "its_electrons": {"method": "r²SCAN", "percent_reflected_at_0.15_eV_below_the_Fermi_level_at_it_and_0.15_eV_above": [57, 56, 55], "least_and_most_Bader_charge_e": {"between_the_crystals": {"Os": [-0.04, 0.05]}, "in_the_lower_crystal": {"Os": 0.0}}}, "structure": {"repeat_in_the_plane_A": [[6.4134, 0.0, 0.0], [-2.9066, 6.3387, 0.0]], "lower_crystal": {"fills_the_heights_below_A": 3.27, "vectors_A": [[-6.4134, 0.0, 0.0], [2.9066, -6.3387, 0.0], [1.7534, 1.9867, 0.6895]], "atoms_A": [["Os", 2.196, 5.29, 7.292], ["Os", 3.064, 3.035, 6.143]]}, "atoms_between_A": [["Os", -0.445, 1.426, 3.39], ["Os", 3.344, 1.697, 3.854], ["Os", 1.317, 3.413, 4.071], ["Os", -1.301, 3.678, 4.528], ["Os", 3.068, 5.404, 4.76], ["Os", 0.445, 5.668, 5.229], ["Os", 1.313, 1.043, 5.461], ["Os", 5.102, 1.317, 5.911], ["Os", 3.059, 3.043, 6.139], ["Os", 0.446, 3.299, 6.604], ["Os", -1.59, 5.015, 6.835], ["Os", 2.199, 5.294, 7.285], ["Os", 3.058, 0.683, 7.523], ["Os", 0.45, 0.927, 8.009], ["Os", 4.834, 2.634, 8.206], ["Os", 2.196, 2.93, 8.651], ["Os", 0.15, 4.689, 8.877], ["Os", 3.96, 4.859, 9.347], ["Os", 4.835, 0.243, 9.604], ["Os", 2.208, 0.581, 10.093], ["Os", 0.138, 2.328, 10.275], ["Os", 3.911, 2.482, 10.706], ["Os", 1.939, 4.276, 10.973], ["Os", -0.64, 4.589, 11.399], ["Os", -2.776, 6.293, 11.515], ["Os", 1.993, 1.903, 12.745], ["Os", 1.029, 6.318, 12.745], ["Os", -0.701, 2.17, 12.745], ["Os", 3.714, 3.885, 12.745], ["Os", -2.776, 6.293, 13.975], ["Os", -0.64, 4.589, 14.092], ["Os", 1.939, 4.276, 14.518], ["Os", 3.911, 2.482, 14.785], ["Os", 0.138, 2.328, 15.216], ["Os", 2.208, 0.581, 15.397], ["Os", 4.835, 0.243, 15.887], ["Os", 3.96, 4.859, 16.144], ["Os", 0.15, 4.689, 16.614], ["Os", 2.196, 2.93, 16.84], ["Os", 4.834, 2.634, 17.285], ["Os", 0.45, 0.927, 17.481], ["Os", 3.058, 0.683, 17.968], ["Os", 2.199, 5.294, 18.206], ["Os", -1.59, 5.015, 18.656], ["Os", 0.446, 3.299, 18.887], ["Os", 3.059, 3.043, 19.352], ["Os", 5.102, 1.317, 19.579], ["Os", 1.313, 1.043, 20.029], ["Os", 0.445, 5.668, 20.262], ["Os", 3.068, 5.404, 20.731], ["Os", -1.301, 3.678, 20.963], ["Os", 1.317, 3.413, 21.419], ["Os", 3.344, 1.697, 21.637], ["Os", -0.445, 1.426, 22.101]], "upper_crystal": {"fills_the_heights_above_A": 22.221, "vectors_A": [[6.4134, 0.0, 0.0], [-2.9066, 6.3387, 0.0], [-1.7534, -1.9867, 0.6895]], "atoms_A": [["Os", 1.311, 1.049, 20.037], ["Os", 0.442, 3.303, 18.888]]}}, "notes_on_the_results": {"doubts": ["In the transmission's longer slab r²SCAN leaves a force of 0.14 eV/Å on a relaxed atom."]}, "run_times": ["r²SCAN relaxation between two leads, in our DFT code (94 atoms): 93 s on 32 vCPUs (AMD EPYC).", "r²SCAN transmission in our DFT code (142 atoms): 120 s on one H100.", "PBEsol transmission in our DFT code (142 atoms): 87 s on one H100.", "LAK transmission in our DFT code (142 atoms): 118 s on one H100.", "PBEsol+SOC transmission in our DFT code (142 atoms): 405 s on one H100."]}